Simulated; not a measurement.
{"formula": "Rh2CoAl", "space_group": "Fm-3m", "property": "magnetic moments under pressure", "method": {"name": "r²SCAN, from cells of slightly less and more volume with the shape and atoms relaxed, at 0 K", "program": "dft", "known_error": "In our tests of r²SCAN on three strongly magnetic metals, the net moment's fall with pressure was within 12% of the measured one in two of them, but three times too small in YFe₂, and in 29 crystals whose d ln m/d ln V was 1 or more, another meta-GGA found no magnetic order in half, and typically differed by a factor of two in the rest."}, "notes": ["The remaining notes are on the crystal's structure and ground state.", "r²SCAN puts the magnetic metals Cr, Fe and Co too low in energy beside many of their compounds, so one that has been made can seem unstable, most of all where that element is among its competing phases.", "r²SCAN can give a metal moments that are too large, or that the real one lacks, and can choose the wrong order."], "caution": "Some of these results are doubtful; see the notes after them.", "structure": {"cell": {"a": 5.924}, "sites": [["Rh", "8c", 0.25, 0.25, 0.25], ["Co", "4a", 0, 0, 0], ["Al", "4b", 0.5, 0.5, 0.5]], "relaxed_in": "r²SCAN", "starting_structure": "a calculated one from the Alexandria database"}, "values": {"hydrostatic_bulk_modulus_GPa": 219}, "ground_state": {"method": "r²SCAN", "program": "dft", "energy_above_hull_meV_per_atom": 55, "magnetic_order": "ferromagnetic"}, "notes_on_the_results": {"notes": ["With 2% less and more volume (steps of 0.02 in ln V), and the shape and atoms relaxed, in the same magnetic order, the pressure changes by +4.59 and −4.18 GPa, which is a bulk modulus of 219 GPa.", "The integral of the spin density's size, which is 0.88 μB per atom, changes by −0.75% when squeezed and by +0.71% when stretched, so d ln m/d ln V is 0.36. The net moment changes by −0.010 and +0.008 μB per formula unit.", "Its elastic constants didn't settle whether the structure is mechanically stable, and these results are for it with its symmetry kept."]}, "run_times": {"this_property": ["r²SCAN relaxation in a fixed cell, 3 runs (4 atoms, 16×16×16 k-mesh, spin-polarised, 1 step): 11 to 12 s each on 16 vCPUs (AMD EPYC), summing to 35 s."]}}